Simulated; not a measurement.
{"formula": "Hf2Cr3Si4", "space_group": "P2_1/c", "property": "magnetic ground state among collinear orders", "method": {"name": "r²SCAN", "program": "dft", "known_error": "On metals of V to Ni other than oxides and halides in our tests, it told rightly whether a magnet has a net moment or is an antiferromagnet in 82 of 96, made strong magnets' net moments 14% too large on average, and gave moments to 13 of 22 that have no magnetic order. Its competing phases and elements may have used any of our builds. Put on one zero, their energies agreed within 0.13 meV per atom in nine of ten, but about one magnetic run in fifty ended in another state."}, "notes": ["The moments are spins alone, and a site's is that within a sphere whose radius is about 0.4 of its atom's shortest bond.", "A label such as Cr1 counts that element's sites, in the structure's order.", "The values with spin–orbit coupling rest on a further run, with no atom moved and the spins started along c. All the others leave it out.", "Plain r²SCAN's moments in the antiferromagnetic metals that we tested were about right where the measured ones are large, but 1 to 2 μB too high where those are about 2 μB or less. Plain r²SCAN also gives moments, small or large, to many metals that have no magnetic order."], "caution": "Some of these results are doubtful; see the notes after them.", "structure": {"cell": {"a": 6.49, "b": 6.48, "c": 6.437, "beta": 109.65}, "sites": [["Hf", "4e", 0.3093, 0.17, 0.439], ["Cr", "2a", 0, 0, 0], ["Cr", "4e", 0.2522, 0.6569, 0.2476], ["Si", "4e", 0.0074, 0.635, 0.8697], ["Si", "4e", 0.4117, 0.5476, 0.6359]], "relaxed_in": "r²SCAN", "starting_structure": "a calculated one from the Alexandria database"}, "values": {"magnetic_order": "antiferromagnetic", "kind_of_order_is_decided_in_this_method": true, "net_moment_μB_per_formula_unit": 0.0, "site_moments_μB": {"Hf": [0.1, -0.1], "Cr1": [1.63, -1.63], "Cr2": [1.52, -1.52], "Si1": [0.07, -0.07]}, "with_spin_orbit": {"sizes_of_spin_moments_μB": {"Cr": 1.56}}, "without_it_on_the_same_k_points": {"sizes_of_spin_moments_μB": {"Cr": 1.56}}, "list_of_orders": [{"order": "the ground state's order (spins opposed in none of the Cr1–Cr2 pairs at 2.84 Å, none at 2.88 Å and half of the Cr2–Cr2 pairs at 4.24 Å)", "energy_meV_per_magnetic_atom": -28}, {"order": "parallel spins", "energy_meV_per_magnetic_atom": 0}, {"order": "spins opposed in half of the Cr1–Cr2 pairs at 2.84 Å, half at 2.88 Å and all of the Cr2–Cr2 pairs at 4.24 Å", "energy_meV_per_magnetic_atom": 4.5}, {"order": "spins opposed in all of the Cr1–Cr2 pairs at 2.84 Å, none at 2.88 Å and none of the Cr2–Cr2 pairs at 4.24 Å (0.3 to 2.2 μB on Cr)", "energy_meV_per_magnetic_atom": 56}]}, "ground_state": {"method": "r²SCAN", "program": "dft", "energy_above_hull_meV_per_atom": 0}, "notes_on_the_results": {"notes": ["By their coarse meshes of k-points, the list's energies can be several meV off.", "Spins are parallel out to 3.44 Å, and opposed in half of the Cr2–Cr2 pairs at 4.24 Å and in all at 4.56 Å. The spins form (100) layers 1.5 to 3.0 Å apart, three up and three down.", "This is the lowest state found from 25 collinear starts. The list's distances and energies, per Cr, are from rougher runs with fewer k-points, on the structure relaxed from parallel spins. With the two compared states relaxed and with the full k-points, this state lies 31 meV per Cr below parallel spins. The list leaves out further states, from +19.3 up."]}}